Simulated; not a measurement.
{"formula": "Cd8Te7Se", "space_group": "F-43m", "property": "point defect", "of": {"defect": "N on Te's site", "site": ["Te", "4a", 0, 0, 0]}, "method": {"name": "r²SCAN+rVV10 supercell at one k-point, searched from several starting structures in PBEsol, corrected for its size, and set against HSE06's band edges, with the energies of the states that are stable or nearly so from a larger supercell of 128 atoms", "program": "VASP 6.6.1, with our DFT code for the band edges and the permittivity, and pydefect 0.10.1 for the correction", "known_error": "Twenty-four acceptors' levels were 0.26 eV from measured ones on average, and mostly too deep; formation energies were 0.5 eV off for Schottky and Frenkel pairs, nearly all in halides, and a like calculation of neutral oxygen vacancies was 0.8 eV off; those tests had no larger supercell, with which 21 acceptors' error fell from 0.22 to 0.16 eV."}, "notes": ["N₂ is taken as no richer than at 1000 K and 1 bar, and all else is at 0 K.", "Only the nearest neighbours are listed, so longer bonds may be left out. An element's sites are numbered in the order in which the structure lists them.", "The remaining notes are on the crystal's structure and ground state.", "Without spin–orbit coupling, a narrow gap in r²SCAN+rVV10 of a compound of Sb, Te, Hg or Tl can be too wide as well as too narrow.", "With spin–orbit coupling a gap in r²SCAN+rVV10 is usually too narrow, so it needn't be nearer the real one than the gap without."], "caution": "Some of these results are doubtful; see the notes after them.", "structure": {"cell": {"a": 12.931}, "sites": [["Cd", "16e", 0.1254, 0.1254, 0.1254], ["Cd", "16e", 0.6201, 0.6201, 0.6201], ["Te", "4a", 0, 0, 0], ["Te", "24g", 0.5011, 0.25, 0.25], ["Se", "4b", 0.5, 0.5, 0.5]], "relaxed_in": "r²SCAN+rVV10", "starting_structure": "an ordered model of a disordered alloy, made by putting other elements into a structure from the Materials Project or the Crystallography Open Database and relaxing it with the learned potential PET-OMat"}, "values": {"host_band_gap_eV": 1.4, "stable_charges": [0, -1], "transition_levels": [{"charges": "0/-1", "above_valence_band_eV": 0.08, "below_conduction_band_eV": 1.32, "kind": "shallow acceptor"}], "formation_energy_with_fermi_level_at_valence_band_top_eV": {"+1": 4.02, "0": 3.37, "-1": 3.45}, "formation_energy_with_fermi_level_in_mid_gap_eV": 2.75, "growth_for_these_energies": {"favours_the_defect": "most", "chemical_potentials_from_elements_at_0_K_eV": {"N": -1.03, "Te": -1.03}, "in_equilibrium_with": ["the phases into which the crystal would decompose, in its place", "elemental Cd", "N₂ gas at 1000 K and 1 bar", "solid CdSe from the Materials Project"]}}, "ground_state": {"method": "r²SCAN+rVV10", "program": "our DFT code", "energy_above_hull_meV_per_atom": 7, "magnetic_order": "none"}, "notes_on_the_results": {"notes": ["Charges from +3 to −1 were calculated, in a supercell of 64 atoms whose images lie 12.9 Å apart. There, at one mean-value k-point, away from Γ, VASP relaxed 35 defect structures with PBEsol, and then, with r²SCAN+rVV10, the best at each charge that the defect held. A relaxation stops, often at its first step in the second functional, once it is predicted to gain under 4 meV more in the first or 8 meV in the second, and that gain is counted. One that runs out of steps may have up to 50 meV left. The size correction (after Kumagai and Oba) uses a static permittivity of 10.5. Each of two sites of Te had its own search through the charges. The numbers here are for the site Te1, on which the defect costs least in r²SCAN+rVV10, to within 0.05 eV, at a charge of −1.", "Aligned by the mean electrostatic potential, HSE06's valence-band top lies 0.22 eV below r²SCAN+rVV10's, and its conduction-band bottom 0.20 eV above r²SCAN+rVV10's, whose gap is 0.97 eV with the supercell's settings. These values leave out spin–orbit coupling, which narrows the ground state's gap by 0.25 eV. Unless it is said below, a deep level stays put while those edges move, so its depth changes by that edge's shift.", "With r²SCAN+rVV10, VASP also relaxed the states that are stable or nearly so in a larger supercell, of 128 atoms whose images lie 18.3 Å apart, and corrected them likewise. That changed their energies by +0.07 eV at 0 and −0.06 eV at −1. The results include those changes, while the structures and any other state's energy are the first cell's. Counting from the valence-band top, the first cell alone gave (0/−1) shallow, about 0.076 eV from the valence-band top by a hydrogen-like model.", "The level (0/−1) is shallow: no deeper state of its hole was found by a search that began in PBEsol, and a hydrogen-like model with a calculated band mass of 0.61 free-electron masses binds it by roughly 0.076 eV. No positive state was found to be stable in the gap (though the crossing (+1/−1) lies only 0.28 eV inside the valence band).", "At a charge of −1, it has 4 Cd at 2.18 Å, where Te had 4 Cd at 2.81 Å.", "At a charge of +1 it or the atoms near it can rearrange, but the best such structure that was found misses being stable by 0.64 eV where it comes nearest: it has 1 Te at 2.17 Å and 3 Cd at 2.25 Å, where Te had 4 Cd at 2.81 Å (of which 1 Cd is now 4.85 Å away), and lies 1.4 Å off the site, and one Te atom has moved 1.1 Å towards the defect's site.", "These energies put the crystal 7 meV per atom above its competing phases of other formulas, which is within the functional's error, so it is taken as level with them, which narrows the chemical potentials' range or fixes them.", "The levels on the other site are only for information, and are from r²SCAN+rVV10's energies in the first supercell, counted from HSE06's valence-band top. On Te2 it costs 0.10 eV more in mid-gap, and has (0/−1) shallow, about 0.076 eV from the valence-band top by a hydrogen-like model.", "With the Fermi level at the valence-band top, the formation energy is 4.96 eV at a charge of +3 and 4.16 eV at +2. By these runs those charges are never stable, and in a larger cell the defect may not keep them.", "The remaining notes are on the crystal's structure and ground state.", "The ground state's band edges weren't searched for again with spin–orbit coupling, so its gap with that may be too wide."]}, "run_times": {"this_property": ["Our DFT code, r²SCAN single point, 2 runs (16 atoms): 13 s (16 k-points) and 24 s (4×4×4 k-mesh) on 4 vCPUs (AMD EPYC).", "Our DFT code, r²SCAN single point with band energies, 3 runs (16 atoms): from 15 s (16 k-points, bands at 2 k-points) to 37 s (16 k-points, bands at 22 k-points) on 4 vCPUs (AMD EPYC), summing to 67 s.", "Our DFT code, HSE06 single point with band energies (16 atoms, 3×3×3 k-mesh, bands at 1 k-point): 1.8 min on 16 vCPUs (AMD EPYC).", "Our DFT code, r²SCAN DFPT Γ-point phonons, permittivity and Born charges with their ground state (16 atoms, 4×4×4 k-mesh, 6×6×6 k-mesh for the density and further k-points of its own for the field's response): 3.1 min on 16 vCPUs (AMD EPYC).", "pydefect, finite-size charge corrections, 38 runs: 2 to 4 s each on 4 vCPUs, summing to 96 s.", "Its runs, timed or not, include those on the perfect crystal, and any on an element, but not those behind its hull of competing phases."]}}